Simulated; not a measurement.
{"formula": "DyCdInCl6", "space_group": "P-31c", "property": "Bader charges", "method": {"name": "r²SCAN+rVV10, with Bader's analysis of the density", "program": "our DFT code", "known_error": "In our tests on ten compounds of lanthanides with 4f in the core, our DFT code's charge on the lanthanide was 0.03 to 0.08 e higher than VASP's, and no other element's differed by more."}, "notes": ["A Bader charge is not an oxidation state: in a salt it's usually smaller, and in an alloy it also counts how the atoms share the space.", "Our own script averages the atoms' charges, and gives any maximum of the density on a bond between two like atoms of a non-metal or metalloid to those atoms.", "The remaining notes are on the crystal's structure and ground state.", "Dy is calculated as trivalent, with its 4f electrons held in the core, so their moment and levels are left out. Its PAW file is pslibrary's, regenerated with an added f projector that was set by agreement with VASP.", "The gap in r²SCAN+rVV10 is usually too narrow, but the 4f levels that are left out, above all Pr's and Tb's, can really lie inside a wide gap, and make the real one narrower still."], "structure": {"cell": {"a": 6.857, "c": 13.228}, "sites": [["Dy", "2c", "1/3", "2/3", 0.25], ["Cd", "2d", "2/3", "1/3", 0.25], ["In", "2b", 0, 0, 0], ["Cl", "12i", -0.0007, 0.3745, 0.1353]], "relaxed_in": "r²SCAN+rVV10", "starting_structure": "a calculated one from the Alexandria database"}, "values": {"mean_charges_e": {"Dy": 2.13, "Cd": 1.23, "In": 0.85, "Cl": -0.7}, "mean_basin_volumes_Å3": {"Dy": 15.2, "Cd": 15.9, "In": 31.2, "Cl": 33.5}}, "ground_state": {"method": "r²SCAN+rVV10", "program": "our DFT code", "energy_above_hull_meV_per_atom": 40, "magnetic_order_without_4f_moments": "none"}, "notes_on_the_results": {"notes": ["The basins leave out 2% of the cell, where the density is under 0.001 electrons per bohr³."]}, "run_times": {"this_property": ["Our DFT code, r²SCAN+rVV10 single point with Bader charges (18 atoms, 75 k-points): 52 s on 4 vCPUs (Intel Xeon)."]}}